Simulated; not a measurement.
{"formula": "HfB2", "space_group": "P6/mmm", "property": "the elastic constants, and the bulk, shear and Young's moduli", "method": {"name": "small strains, starting from the crystal as relaxed in AM05", "program": "VASP 6.6.1", "run_in": "AM05", "as_run": ["VASP strained the relaxed crystal, in AM05."], "in_general": "The cell is strained slightly along each independent direction, its atoms are relaxed, and the elastic constants are read from the stresses, in the ground state's own method and magnetic order. The moduli are Hill's means for a dense polycrystal at 0 K. They say how a perfect crystal gives at first, and nothing of when it yields or breaks. Our DFT code, VASP or ABINIT gives the forces and stresses, and our own scripts fit the constants to them. Outside our DFT code they also relax the atoms, and they correct VASP's stress for its cutoff."}, "notes": ["VASP strained the relaxed crystal, in AM05."], "structure": {"cell": {"a": 3.127, "c": 3.444}, "sites": [["Hf", "1a", 0, 0, 0], ["B", "2d", "1/3", "2/3", 0.5]], "relaxed_in": "AM05", "starting_structure": "a measured one from the Crystallography Open Database"}, "values": {"bulk_modulus_in_GPa": 268, "shear_modulus_in_GPa": 259, "Young's_modulus_in_GPa": 587}, "notes_on_the_results": {"notes": ["Elastic constants in GPa (atoms relaxed under strains of about 2%, x along a and y in the plane of a and b): C₁₁ = 630, C₁₂ = 68.0, C₁₃ = 136, C₃₃ = 481, C₄₄ = 282.", "A polycrystal, by Hill's mean: bulk modulus 268 GPa, shear modulus 259 GPa, Young's modulus 587 GPa, Poisson's ratio 0.13."]}, "run_times": {"this_calculation": ["The learned potential PET-OMat, finite-difference Hessian to precondition DFT's relaxation, 4 runs (3 atoms): 1 to 10 s each on 4 vCPUs (Intel Xeon), summing to 21 s.", "VASP, AM05 relaxation in a fixed cell for the elastic constants, 4 runs (3 atoms, 12,096 k-points): from 16 s (1 step) to 5.8 min (2 steps) on 16 vCPUs, summing to 8.3 min.", "Together these used 2.2 vCPU-hours."]}}